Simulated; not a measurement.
{"formula": "Ca2MgTeO6", "space_group": "C2/m", "property": "large polarons", "method": {"name": "r²SCAN, by Fröhlich's model and Feynman's solution of it, from the band masses, the Born charges and the vibrations at Γ", "program": "dft", "known_error": "In our tests on six simple semiconductors and halides, the electrons' coupling lay within 20% of the value that follows from measurements in five (listed by Devreese, arXiv:cond-mat/0004497) and was half of it in CuCl (whose measured phonon we took from memory), and holes, edges of d or f bands and compounds of Pb, Bi or Po weren't tested."}, "notes": ["Spin–orbit coupling is left out. Where an edge is made of the levels of Te, other than s levels, it can change that carrier's mass severalfold, and the other values change with the mass.", "Masses are in electron masses, at the polar phonons' energy from each band edge, and α is the Fröhlich coupling. The model leaves out short-range forces, which can trap a carrier whatever its α.", "Here k is in the reciprocal vectors of the cell that is given.", "The remaining notes are on the crystal's structure and ground state.", "The gap in r²SCAN is typically 20 to 30% too narrow, by our tests."], "values": {"electron_frohlich_coupling": 2.51, "electron_polaron_binding_meV": 164, "electron_polaron_mass_m_e": 0.92, "hole_frohlich_coupling": 5.07, "hole_polaron_binding_meV": 347, "hole_polaron_mass_m_e": null, "mean_longitudinal_polar_phonon_meV": 63}, "structure": {"cell": {"a": 9.478, "b": 5.489, "c": 5.502, "beta": 125.11}, "sites": [["Ca", "4i", 0.249, 0, 0.7338], ["Mg", "2a", 0, 0, 0], ["Te", "2d", 0, 0.5, 0.5], ["O", "4i", 0.2618, 0, 0.1683], ["O", "8j", 0.0517, 0.2562, 0.3126]], "relaxed_in": "r²SCAN", "starting_structure": "a calculated one, made by putting other elements into a structure from the Materials Project or the Crystallography Open Database and relaxing it with the learned potential PET-OMat"}, "ground_state": {"method": "r²SCAN", "program": "dft", "energy_above_hull_meV_per_atom": 19, "magnetic_order": "none"}, "notes_on_the_results": {"notes": ["ε∞ is 3.44 and ε₀ is 15.9, and 1/ε∞ − 1/ε₀, as a mean over directions, is 0.224. The longitudinal polar modes that screen most lie between 28 and 97 meV. One mean stands for them only roughly.", "Electrons, at Γ: the conductivity mass is 0.55, and α uses ⟨√m⟩² = 0.55. Summed over the polar modes, α is 2.51, and with a mean phonon of 63 meV the length √(ħ/2mω) is 10.5 Å. The polaron is bound by 164 meV, and its mass is 0.92.", "Holes, at the zone-boundary point k = (1, 0, 0): the conductivity mass is 1.9, and α uses ⟨√m⟩² = 2.3. Summed over the polar modes, α is 5.07, and with a mean phonon of 63 meV the length √(ħ/2mω) is 5.1 Å. The polaron is bound by 347 meV, and its mass is 16. With the band's anisotropy, the coupling is taken to add to the polaron's mass as α = 6.33 would in a round band. By direction and band, the masses run from about 1.3 to 11 or more, so one mass stands for them only roughly. The polaron's mass counts as no value, since at so strong a coupling it rises steeply with any error in α, and the carrier may trap itself. Another valley at the zone-boundary point k = (1, 0, −0.5), 0.11 eV further from the gap, is left out.", "The remaining notes are on the crystal's structure and ground state.", "The crystal lies 19 meV per atom above another structure of this formula, one from Alexandria in space group P2_1/c."]}, "run_times": {"this_property": ["r²SCAN DFPT Γ-point phonons, permittivity and Born charges with their ground state (10 atoms, 72 k-points, further k-points of its own for the field's response): 12 s on 16 vCPUs (AMD EPYC).", "r²SCAN single point with band energies, 5 runs (10 atoms, 72 k-points): from 4 s (bands at 24 k-points) to 12 s (bands at 105 k-points) on 4 vCPUs (AMD EPYC), summing to 36 s.", "Together these used 5.6 vCPU-minutes."]}}